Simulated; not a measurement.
{"formula": "Ni2MnSn", "space_group": "Fm-3m", "property": "optical response and colour of a metal", "method": {"name": "r²SCAN", "program": "dft", "known_error": "In our tests on 21 metals, its reflectance near 633 nm missed the measured one by 4 percentage points in the median, but by 19 to 28 in copper, TiN and AuAl₂, and in an earlier test by 38 in VN."}, "notes": ["The spectrum is that of independent particles, without local fields or spin–orbit coupling. The free electrons' damping isn't calculated, but taken as 0.1 eV. The transitions between bands are smeared by 0.1 eV, and their lifetimes, which would smooth peaks and dips, are left out.", "A reflectance is a flat surface's at normal incidence, and the colour is that of its mirror reflection in daylight. They and ε are means over polarisations. The film is free-standing and has that mean ε, and the sunlight is AM1.5G. The sphere is far smaller than the wavelength, and a value for a range is a mean over photon energy. The dip is the lowest clear local minimum from 390 to 750 nm, and its place is only rough.", "These are the figures of the magnetic order that is given, and can change much with that order. The plasma energy and colour can be far off if the moments are false.", "The lowest plasmon is taken as the first energy at which ε₁ rises through zero with an ε₂ under 2, or under 5 if that zero is sharp. The strongest peak of energy loss can lie far higher. Over 8 eV ε₁ often grazes zero, so the plasmon can be many eV wide, and another zero could have counted. Its energy hasn't been tested against measurement.", "The remaining notes are on the crystal's structure and ground state.", "r²SCAN can give a metal moments that are too large, or that the real one lacks, and can choose the wrong order."], "values": {"unscreened_plasma_energy_of_free_electrons_eV": 6.24, "lowest_plasmon_eV": 14.55, "interband_onset_eV": null, "reflectance_percent": {"450 nm": 36, "550 nm": 41, "633 nm": 47, "650 nm": 46}, "permittivity_at_633_nm": {"ε1": 0.74, "ε2": 14}, "dip_in_reflectance": {"wavelength_nm": 480, "reflectance_percent": 34}, "interband_ε2": {"0.5 eV": 16, "0.75 eV": 11, "1 eV": 12, "1.25 eV": 8.4, "1.5 eV": 8.4, "2 eV": 13, "3 eV": 13, "5 eV": 6.7}, "colour_CIELAB": {"L*": 71, "a*": 4, "b*": 7, "C*": 9}, "sunlight_absorbed_by_an_opaque_piece_percent": 44, "daylight_through_a_10_nm_film_percent": 38, "absorption_of_a_small_sphere_in_water_um2_per_um3": {"400 to 700 nm": 17, "700 to 1350 nm": 9.8}, "mean_interband_ε2_from_800_to_2500_nm": 11}, "structure": {"cell": {"a": 6.019}, "sites": [["Ni", "8c", 0.25, 0.25, 0.25], ["Mn", "4a", 0, 0, 0], ["Sn", "4b", 0.5, 0.5, 0.5]], "relaxed_in": "r²SCAN", "starting_structure": "a measured one from the Crystallography Open Database"}, "ground_state": {"method": "r²SCAN", "program": "dft", "energy_above_hull_meV_per_atom": 10, "magnetic_order": "ferromagnetic"}, "notes_on_the_results": {"notes": ["The mean ε₁ first rises through zero at 1.68 eV, but with an ε₂ of 11 that is too damped to count as a plasmon. The lowest zero that is sharp, or has little loss, is the plasmon at 14.55 eV.", "Up to 8 eV, the mean ε₂ of the transitions between bands has local peaks of 13 at 2.0 eV, 14 at 3.5 eV, 8.5 at 5.7 eV and 8.9 at 7.0 eV. It is already over 1 at 0.3 eV, the lowest energy that is looked at, so no onset is given. A clear window, in which it stays under 1 just above the plasmon, is looked for only where the plasmon lies under 5 eV.", "Between 0.5 and 5 eV, a small sphere of it in water absorbs with its most prominent peak at 2.48 eV, where its cross-section for each volume is 21 μm² per μm³ and ε is 2.1 + 9.2i. By 5 eV that cross-section has risen further, to 57. The sphere's plasmon needs ε₁ near −3.5 and a small ε₂."]}, "run_times": {"this_property": ["r²SCAN single point with independent-particle optics (4 atoms, 16×16×16 k-mesh, 33 empty bands, spin-polarised): 4.0 min on 4 vCPUs (Intel Xeon)."]}}